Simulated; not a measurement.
{"formula": "Hf2Co", "space_group": "C2/m", "property": "plasma frequency and Fermi velocity", "method": {"name": "r²SCAN", "program": "The DFT code and BoltzTraP2 26.3.1", "known_error": "In our tests on 28 metals, its plasma frequencies missed the measured ones by 13% in the median and were mostly too high, most of all in the magnets Fe and FeSn, at 1.7 and 2.6 times the measured."}, "notes": ["BoltzTraP2 interpolated the bands from 1440 irreducible k-points. The sums over the Fermi surface are at 300 K, without spin–orbit coupling. The plasma frequency is Drude's, unscreened. All electrons are taken to have one mean free path λ, which isn't calculated. Correlations that make electrons heavier are left out.", "The remaining notes are on the crystal's structure and ground state.", "r²SCAN puts the magnetic metals Cr, Fe and Co too low in energy beside many of their compounds, so one that has been made can seem unstable, most of all where that element is among its competing phases."], "values": {"plasma_frequency_eV": 3.11, "rms_fermi_velocity_1e5_m_per_s": 3.08, "resistivity_times_mean_free_path_1e-16_ohm_m2": 16.3, "lowest_plasma_frequency_eV": 2.3, "highest_plasma_frequency_eV": 4.11, "resistivity_times_mean_free_path_along_best_axis_1e-16_ohm_m2": 9.88, "resistivity_times_mean_free_path_along_worst_axis_1e-16_ohm_m2": 27.4}, "structure": {"cell": {"a": 11.076, "b": 3.29, "c": 7.285, "beta": 125.49}, "sites": [["Hf", "4i", 0.0934, 0, 0.3812], ["Hf", "4i", 0.3378, 0, 0.9284], ["Co", "4i", 0.365, 0, 0.3169]], "relaxed_in": "r²SCAN", "starting_structure": "a calculated one from the Alexandria database"}, "ground_state": {"method": "r²SCAN", "program": "dft", "energy_above_hull_meV_per_atom": 86, "magnetic_order": "none"}, "notes_on_the_results": {"notes": ["The plasma frequency is 4.11 eV along b, 2.62 at 2° from the normal to the ab plane and 2.30 at 2° from a, with a root mean square of 3.11. On their own k-mesh, these sums have 0.70 states per eV and atom at the Fermi level.", "The resistivity times λ is 9.88 × 10⁻¹⁶ Ω m² along b, 21.5 at 3° from the normal to the ab plane and 27.4 at 3° from a, with a harmonic mean of 16.3.", "The remaining notes are on the crystal's structure and ground state.", "Another structure of this formula, one built by analogy in space group I4/mcm, lies 15 meV per atom below the crystal."]}, "run_times": {"this_property": ["r²SCAN single point with band energies (6 atoms, 450 k-points, bands at 184 k-points): 31 s on 4 vCPUs (AMD EPYC).", "r²SCAN single point with band energies, 4 runs (6 atoms, 450 k-points): from 8 s (bands at 320 k-points) to 21 s (bands at 1,440 k-points) on 16 vCPUs, summing to 61 s.", "BoltzTraP2, band interpolation and Boltzmann transport, 3 runs (6 atoms, 5 bands): from 3 s (184 irreducible k-points) to 8 s (1,440 irreducible k-points) on 4 vCPUs (AMD EPYC), summing to 14 s.", "Together these used 19 vCPU-minutes."]}}